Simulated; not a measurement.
{"formula": "C9H12N4O2S", "space_group": "C2/m", "property": "Bader charges", "method": {"name": "r²SCAN+rVV10, with Bader's analysis of the density", "program": "our DFT code", "known_error": "In our tests on over 100 crystals, our DFT code's and VASP's mean charges of an element differed by 0.01 e in the median, and by about 0.3 e at most, in perchlorates, where our DFT code's match a calculation with all the electrons."}, "notes": ["Sites are numbered by element in the order of the structure's list, and are given only where an element's atoms differ by 0.05 e or more.", "A Bader charge is not an oxidation state: in a salt it's usually smaller, and in an alloy it also counts how the atoms share the space.", "Our own script averages the atoms' charges, and gives any maximum of the density on a bond between two like atoms of a non-metal or metalloid to those atoms.", "The remaining notes are on the crystal's structure and ground state.", "In a crystal of molecules, the gap in r²SCAN+rVV10 was typically 35 to 45% narrower than by G₀W₀ in our tests."], "values": {"mean_charges_e": {"C": 0.66, "H": 0.14, "O": -1.19, "N": -1.31, "S": 0.06}, "charges_of_unlike_sites_e": {"C1": 0.39, "C2": -0.03, "C3": 0.54, "C4": 2.16, "C5": -0.02, "C6": 1.62, "C7": 0.57, "C8": 0.73, "C9": -0.03, "H1": 0.05, "H2": 0.03, "H3": 0.1, "H4": 0.52, "H5": 0.1, "H6": 0.49, "H7": 0.06, "H8": 0.08, "H9": 0.04, "O1": -1.15, "O2": -1.23, "N1": -1.32, "N2": -1.34, "N3": -1.28, "N4": -1.32}, "mean_basin_volumes_Å3": {"C": 8.1, "H": 6.0, "O": 16.2, "N": 14.1, "S": 32.1}}, "structure": {"cell": {"a": 17.511, "b": 6.443, "c": 10.937, "beta": 119.59}, "sites": [["C", "4i", 0.0642, 0, 0.3977], ["C", "4i", 0.0904, 0, 0.945], ["C", "4i", 0.188, 0, 0.0269], ["C", "4i", 0.2088, 0, 0.5853], ["C", "4i", 0.234, 0, 0.1729], ["C", "4i", 0.3181, 0, 0.0273], ["C", "4i", 0.3257, 0, 0.2405], ["C", "4i", 0.3429, 0, 0.8195], ["C", "4i", 0.3814, 0, 0.3962], ["H", "4i", -0.0015, 0, 0.3848], ["H", "4i", 0.063, 0, 1.0153], ["H", "4i", 0.2003, 0, 0.2336], ["H", "4i", 0.2179, 0, 0.7816], ["H", "4i", 0.3431, 0, 0.45], ["H", "4i", 0.4337, 0, 0.0264], ["H", "8j", 0.0667, 0.1367, 0.8771], ["H", "8j", 0.0749, 0.1389, 0.3511], ["H", "8j", 0.0758, 0.3642, 0.5717], ["O", "4i", 0.123, 0, 0.5473], ["O", "4i", 0.2375, 0, 0.5056], ["N", "4i", 0.2307, 0, 0.9529], ["N", "4i", 0.2548, 0, 0.7312], ["N", "4i", 0.3679, 0, 0.1668], ["N", "4i", 0.3671, 0, 0.9589], ["S", "4i", 0.4215, 0, 0.7752]], "relaxed_in": "r²SCAN+rVV10", "starting_structure": "a measured one from the Crystallography Open Database"}, "ground_state": {"method": "r²SCAN+rVV10", "program": "our DFT code", "energy_above_hull_meV_per_atom": 173, "magnetic_order": "none"}, "notes_on_the_results": {"notes": ["The remaining notes are on the crystal's structure and ground state.", "Its volume ends 8% smaller than in the measured structure from which it began. The calculation leaves out thermal and zero-point expansion."]}, "run_times": {"this_property": ["Our DFT code, r²SCAN+rVV10 single point with Bader charges (56 atoms, 72 k-points): 35 s on 16 vCPUs (Intel Xeon)."]}}